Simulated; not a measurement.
{"formula": "LiSrSbS3", "space_group": "P2_1/c", "property": "lattice thermal conductivity", "of": {"temperature_K": 600}, "method": {"name": "the phonons' Boltzmann equation with three-phonon, four-phonon and isotope scattering, and wave-like tunnelling between branches, on forces from r²SCAN", "program": "The DFT code, phono3py 4.13 and FourPhonon 1.3, with our own scripts for the force constants", "known_error": "In our tests near 300 K, some in PBEsol, crystals that were too anharmonic for this method or had imaginary modes came out at 0.3 to 4 times the measured value."}, "notes": ["An element's sites are numbered in the order in which the structure lists them.", "Wavevectors q are in the reciprocal axes of the conventional cell.", "The values leave out spin–orbit coupling.", "The remaining notes are on the crystal's structure and ground state.", "The gap in r²SCAN is typically 20 to 30% too narrow, by our tests."], "caution": "Some of these results are doubtful; see the notes after them.", "values": {"conductivity_W_per_m_K": null}, "structure": {"cell": {"a": 5.999, "b": 12.4, "c": 7.974, "beta": 90.68}, "sites": [["Li", "4e", 0.2605, 0.2297, 0.1444], ["Sr", "4e", 0.2554, 0.5758, 0.1523], ["Sb", "4e", 0.2311, 0.5929, 0.6505], ["S", "4e", 0.1694, 0.1228, 0.8617], ["S", "4e", 0.2409, 0.0658, 0.3442], ["S", "4e", 0.3194, 0.7292, 0.8663]], "relaxed_in": "r²SCAN", "starting_structure": "a measured one from the Crystallography Open Database"}, "ground_state": {"method": "r²SCAN", "program": "dft", "energy_above_hull_meV_per_atom": 1, "magnetic_order": "none"}, "notes_on_the_results": {"notes": ["The conductivity isn't settled, since in displacements as large as thermal motion's at 600 K the cubic forces are 30.7% of the harmonic ones, and we trust force constants of the lattice at rest only up to 30%. The fitted force constants give no imaginary phonon.", "Its phonons' widths are on average 10.1% of their frequencies, where we trust this perturbation theory only up to 8%. Without four-phonon scattering, whose calculated rates are unsure once they are so high, the mean width would be 5.2%. The solution itself came to 0.78 W/(m K), as a mean over directions. That and the figures below may be far off, and count as no values. In our tests, crystals that were too anharmonic mostly came out at 0.4 to 0.9 times their measured conductivities, but CuI at 4 times. The force constants were fitted to the forces in 70 randomly displaced supercells, with Born charges found by perturbation theory with r²SCAN.", "By direction, the solution came to 0.89 W/(m K) along a, 0.74 along b and 0.71 along c.", "The heat capacity is 1.64 MJ/(m³ K). In displacements as large as classical thermal motion's, the cubic forces are 31% of the harmonic ones. The strongest bonds set that figure, which says little of a loosely held atom. Over all the modes, most of which carry little heat, the phonons' widths are on average 10.1% of their frequencies, and would be 5.2% without four-phonon scattering. Four-phonon collisions make 13% of the scattering of those that carry the heat.", "Half of the heat is carried by phonons below 37 cm⁻¹, and nine tenths below 87, in a spectrum that reaches 353. Half is carried by free paths of over 7.9 nm, in modes that hold 1.1% of the heat capacity. Half is carried by phonons that are faster than 1.8 km/s, and half by those that live longer than 4.1 ps. These medians follow whichever modes still carry the heat, so more scattering can raise them.", "By frequency, in steps of 20 cm⁻¹ from zero, the shares of the heat are 16, 40, 22, 11, 4, 2 and 1%, with 5% above 140. By branch, counted from the lowest at each wavevector, the first 6 carry 26, 19, 20, 6, 5 and 2%, and the other 66 together 23%.", "These are the 8 modes with the largest shares of the heat on this mesh of 315 wavevectors, each with its number of equivalent wavevectors, its frequency, speed and lifetime, and their joint share: branch 3 at q = (0, 1/5, 0), ×2, 22 cm⁻¹, 3.9 km/s, 14 ps, 2.9%; branch 1 at q = (0, 0, 1/7), ×2, 11 cm⁻¹, 1.9 km/s, 49 ps, 2.7%; branch 1 at q = (1/9, 0, 0), ×2, 11 cm⁻¹, 1.9 km/s, 40 ps, 2.3%; branch 1 at q = (0, 1/5, 1/7), ×4, 15 cm⁻¹, 2.0 km/s, 20 ps, 2.0%; branch 3 at q = (1/9, 0, 0), ×2, 26 cm⁻¹, 3.9 km/s, 7.6 ps, 1.9%; branch 3 at q = (1/9, 1/5, 0), ×4, 31 cm⁻¹, 3.4 km/s, 6.0 ps, 1.8%; branch 3 at q = (0, 0, 1/7), ×2, 21 cm⁻¹, 3.4 km/s, 9.5 ps, 1.8%; branch 3 at q = (0, 1/5, 1/7), ×4, 32 cm⁻¹, 3.6 km/s, 4.4 ps, 1.5%. The modes nearest Γ also stand for the longer waves that the mesh misses, so their shares, and those of the lowest frequencies, depend on the mesh.", "It would be 11% higher without four-phonon scattering, the same with one isotope of each element, and the same by relaxation times. Tunnelling between modes gives 33% of it, or 0.26 W/(m K), which is left out of the shares of the heat above. Our own correction for the longest sound waves, which phono3py's mesh samples poorly, gives 9% of the conductivity. In grains of 100 nm, whose walls scatter every phonon, it is 0.71 W/(m K), or 91% as much. That includes 0.26 W/(m K) of tunnelling, which was calculated again with the walls' scattering added to the modes' widths. Of the heat in those grains, tunnelling aside, half is carried below 40 cm⁻¹ and nine tenths below 94, and the lowest three branches carry 61%. With tunnelling, the conductivity within such a grain is 0.82 W/(m K) along a, 0.68 along b and 0.64 along c. Tunnelling isn't calculated again for the mean values without four-phonon scattering and with one isotope of each element, but is held at 0.26 W/(m K).", "By the fitted force constants, the lowest optical mode at Γ is 45 cm⁻¹, moving the atoms mostly along a, with 48% of its kinetic energy on Sr, 30% on Sb and 22% on S (14% on S2); and the lowest mode of the waves that double the cell, at q = (0, 1/2, 0), is 27 cm⁻¹, moving the atoms mostly along a, with 39% of its kinetic energy on Sb, 30% on Sr and 29% on S (11% on S2). Under 40 cm⁻¹ the fit can be off by tens of cm⁻¹, and can hide a weak instability. A mode can be low because its atoms are heavy, so these shares needn't show which atom is held most loosely.", "At 600 K its phonons are strongly damped. Heat then also shifts their frequencies, which is left out, and can change the value by a third or more.", "A separate calculation of its harmonic spectrum, by frozen waves, found no imaginary mode at its own wavevectors."]}, "run_times": {"this_property": ["Drawing of randomly displaced supercells: 2 s on 4 vCPUs (AMD EPYC).", "r²SCAN single point, 74 runs: from 22 s (72 atoms, 6 k-points) to 4.8 min (120 atoms, 6 k-points) on 4 vCPUs, summing to 1.7 h.", "r²SCAN DFPT permittivity and Born charges with their ground state (24 atoms, 36 k-points, further k-points of its own for the field's response): 5.2 min on 4 vCPUs (Intel Xeon 6975P-C).", "phono3py and FourPhonon, phonon Boltzmann transport with three-phonon scattering and randomly sampled four-phonon processes, after a fit of force constants to given forces (24 atoms, 315 three-phonon q-points): 11 min on 16 vCPUs (AMD EPYC).", "Together these used 10 vCPU-hours."]}}